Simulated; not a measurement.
{"formula": "Ag2HgSiSe4", "space_group": "I-42m", "property": "vacancy", "of": {"defect": "Hg vacancy", "ends_as": "Ag on Hg's site beside a vacancy of Ag", "charge": 0}, "method": {"name": "r²SCAN+rVV10 supercell, relaxed in a fixed cell", "program": "dft", "known_error": "In 25 pure metals the vacancy's energy was 0.3 eV from the measured one on average and up to 1.1 eV off, and five vacancies other than O's in compounds with a gap were 0.2 to 1.1 eV too low; no alloy or metallic compound was checked, and of magnetic compounds only two oxides, whose O vacancies were 0.3 and 0.9 eV too high."}, "notes": ["It is in a supercell of 64 atoms that repeats every 11.6 Å.", "In the compound the chemical potential of Hg is at most its element's, and wherever it is lower, the vacancy costs less by as much.", "This functional tends to spread holes that may really be localised, with a distortion and a deep level, and no starting structure was made to localise a single one.", "Only the neutral defect was calculated, though in a crystal with a gap a charged one may cost less.", "The values leave out spin–orbit coupling.", "The remaining notes are on the crystal's structure and ground state.", "r²SCAN+rVV10 puts Cu's and Ag's filled d levels too high, so such a compound's gap is typically 0.6 to 1.1 eV too narrow, and can close."], "caution": "Some of these results are doubtful; see the notes after them.", "values": {"formation_energy_with_its_atom_put_in_its_element_eV": 0.76, "the_same_with_no_atom_moved_eV": 1.91, "element_as": "solid Hg (space group R-3m)", "change_of_net_moment_muB": 0.0}, "structure": {"cell": {"a": 5.823, "c": 11.99}, "sites": [["Ag", "4d", 0, 0.5, 0.25], ["Hg", "2a", 0, 0, 0], ["Si", "2b", 0, 0, 0.5], ["Se", "8i", 0.2201, 0.2201, 0.3835]], "relaxed_in": "r²SCAN+rVV10", "starting_structure": "a calculated one, made by putting other elements into a structure from the Materials Project or the Crystallography Open Database and relaxing it with the learned potential PET-OMat"}, "ground_state": {"method": "r²SCAN+rVV10", "program": "dft", "energy_above_hull_meV_per_atom": 29, "magnetic_order": "none"}, "notes_on_the_results": {"notes": ["Relaxing moves the nearest atoms: 4 Se by between 0.15 Å inwards and 0.18 Å outwards. One Ag atom moves into the empty site and leaves its own, so the defect is an antisite beside a vacancy of Ag. The distances that shorten by 0.4 Å or more, to under 3.6 Å, are 1 Ag–Se from 5.08 to 2.68 Å, 1 Ag–Se from 6.53 to 2.68 Å and 1 Ag–Se from 4.86 to 2.70 Å.", "The crystal's gap in r²SCAN+rVV10 is 0.31 eV, and the vacancy leaves 2.0 holes in the valence band or near it. Electrons or holes crowd the band of so small a cell, and an estimate of that, 0.27 eV, has been taken off the energy. Even so, the vacancy's energy can lie 0.5 eV from a lone one's.", "A learned potential (PET-OMat) gave DFT its first guess, and found no other low minimum by pushing the atoms around this vacancy. Two further starting structures for DFT had a new bond between two of the vacancy's anions. Those gave no clearly lower form. The potential also relaxed nearby atoms of other elements into the empty site. Only its lowest result was a further starting structure for DFT, with one Ag moved in from 4.2 Å away. That led to the lowest form. No run began with a new bond between the anions around the site that the Ag left, which might lower the form with the moved Ag. A form with the site still empty could persist behind a barrier, which wasn't calculated. Such a search can miss a still lower form. Also relaxed: the same site from its first guess, 0.45 eV higher (its largest move is Se's 0.36 Å); the same site from a starting structure with bonded anions, 1.26 eV higher (its largest move is Se's 0.93 Å and its shortest new contact is Se–Se at 2.45 Å). Part of that comparison is only on the relaxation's coarser k-points."]}, "run_times": {"this_property": ["The learned potential PET-OMat, relaxations of a supercell with a vacancy (63 atoms, 1 defect position): 27 s on 16 vCPUs (AMD EPYC).", "r²SCAN+rVV10 relaxation in a fixed cell, 4 runs (63 atoms, 9 k-points): from 54 s (6 steps) to 2.3 min (12 steps) on 16 vCPUs, summing to 5.8 min.", "r²SCAN+rVV10 single point, 10 runs (63 atoms): from 30 s (9 k-points) to 1.9 min (9 k-points, spin-polarised) on 16 vCPUs, summing to 11 min.", "r²SCAN+rVV10 single point (8 atoms, 72 k-points): 7 s on 4 vCPUs (Intel Xeon 6975P-C).", "r²SCAN+rVV10 relaxation in a fixed cell, 2 runs (9 k-points): 74 s (63 atoms, 4 steps) and 2.5 min (64 atoms, 6 steps) on 16 vCPUs (Intel Xeon).", "r²SCAN+rVV10 single point, 4 runs: from 1.8 min (63 atoms, 32 k-points) to 4.8 min (64 atoms, 32 k-points) on 16 vCPUs (Intel Xeon), summing to 12 min.", "r²SCAN+rVV10 single point, 2 runs (63 atoms, 9 k-points, spin-polarised): 5.3 to 6.3 min each on 4 vCPUs (Intel Xeon).", "Together these used 9.6 vCPU-hours.", "Its runs, timed or not, include those on the perfect crystal, but not any shared ones behind its element's energy.", "Besides those, the learned potential PET-OMat, relaxations with an atom of another element moved into the empty site: 7 min on 16 vCPUs (AMD EPYC), for 64 vacancies at once."]}}